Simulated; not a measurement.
{"formula": "Ca8Al2Bi", "space_group": "Immm", "property": "Bader charges", "method": {"name": "r²SCAN, with Bader's analysis of the density", "program": "our DFT code", "known_error": "In our tests on over 100 crystals, our DFT code's and VASP's mean charges of an element differed by 0.01 e in the median, and by about 0.3 e at most, in perchlorates, where our DFT code's match a calculation with all the electrons."}, "notes": ["Sites are numbered by element in the order of the structure's list, and are given only where an element's atoms differ by 0.05 e or more.", "A Bader charge is not an oxidation state: in a salt it's usually smaller, and in an alloy it also counts how the atoms share the space.", "Our own script averages the atoms' charges, and gives any maximum of the density on a bond between two like atoms of a non-metal or metalloid to those atoms.", "Electrons between the atoms, as in an electride, count as an atom's unless the density has a maximum there.", "The values leave out spin–orbit coupling."], "caution": "The crystal's structure or ground state is in some doubt; see the notes after the results.", "structure": {"cell": {"a": 5.261, "b": 8.494, "c": 15.812}, "sites": [["Ca", "4g", 0, 0.3116, 0], ["Ca", "4i", 0, 0, 0.1545], ["Ca", "8l", 0, 0.2176, 0.3398], ["Al", "4j", 0.5, 0, 0.3112], ["Bi", "2b", 0, 0.5, 0.5]], "relaxed_in": "r²SCAN", "starting_structure": "a calculated one from the Alexandria database"}, "values": {"mean_charges_e": {"Ca": 1.11, "Al": -3.25, "Bi": -2.41}, "charges_of_unlike_sites_e": {"Ca1": 1.05, "Ca2": 1.02, "Ca3": 1.19}, "mean_basin_volumes_Å3": {"Ca": 19.6, "Al": 66.2, "Bi": 64.4}}, "ground_state": {"method": "r²SCAN", "program": "our DFT code", "energy_above_hull_meV_per_atom": 112, "magnetic_order": "ferromagnetic", "kind_of_order_is_decided_in_this_method": false}, "notes_on_the_results": {"notes": ["The remaining notes are on the crystal's structure and ground state.", "The magnetic order is undecided, since the lowest states are too close to rank with confidence. DFT often gives a metal weak moments that the real one lacks, so this one's may not be real."]}, "run_times": {"this_property": ["Our DFT code, r²SCAN single point with Bader charges (11 atoms, 240 k-points, spin-polarised): 54 s on 16 vCPUs (Intel Xeon)."]}}